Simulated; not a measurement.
{"property": "charge levels of a point defect", "host": "anatase TiO₂", "formula": "TiO2", "space_group": "I4_1/amd", "defect": "an interstitial H", "symbol": "H_i", "method": "The defects' values and the gaps are calculated by DFT, and not measured. The main ones are the hybrid HSE06's, with r²SCAN's beside them where those were obtained. The program is the DFT code, a plane-wave PAW code, at 420 eV, with one mean-value k-point in each supercell. In every functional the cell is held at r²SCAN's lattice, and the host's sites and the distances between them are r²SCAN's. At each charge r²SCAN relaxed many starts in the small cell (sites, bonds made or broken, spins and random moves), and the best of those in the main cell. HSE06 then relaxed the best few at the charges that might be stable, with further starts where a carrier might settle on one atom. Charged cells have Kumagai and Oba's correction (Phys. Rev. B 89, 195205), by our own code, with the static permittivity. Band edges are the perfect crystal's in the same functional, a hybrid's from a coarse mesh plus r²SCAN's change to a fine one, and they aren't shifted to the measured gap. As a check of the size, r²SCAN's lowest structures were relaxed again in the large cell. There is no spin–orbit coupling, dispersion term or vibrational energy. Each run's spin is collinear and fixed. Open shells with no net spin were tried only on dangling bonds in a covalent crystal, or where some moments had turned over by themselves. Holes on separate anions were mostly tried only with parallel spins, so their net spin is undecided.", "known_error": "Against 60 measured levels of pairs, most of them in Si and none a deep one in an oxide, this method's HSE06 missed by 0.09 eV on average and by at most 0.42, so close levels or spins may be in the wrong order, and 14 of the 60 came out metastable or at or beyond a band's edge. Against 18 measured binding energies HSE06 missed by 0.21 eV on average and by at most 0.74, nearly always binding too strongly. Other functionals' values weren't checked against measurements. Levels in wide-gap oxides and nitrides are probably less sure, since they move with the share of exact exchange. The large cell moved about 95% of r²SCAN's levels and bindings by 0.09 eV or less, though it tends to move a layered host's further. Searching 61 defects again, with three times the random moves, found a lower state in HSE06 for 5 of them, by 0.2 to 0.5 eV, and at 7 of 183 stable charges.", "definitions": "Each charge has the lowest sites, shape and spin that were found for it, so a level may join states on unlike sites. Levels are thermodynamic. Stable charges, structures and unlabelled values are HSE06's. A level at or just beyond an edge is of a localised state, and may lie inside the real gap, above all where HSE06's is too narrow. Another functional's values are for the same charges, from its own valence band, and may lie outside its own gap. They're left out where no such state was obtained in it, or its lowest isn't counted. A state isn't counted if a carrier has over 30% of its weight spread on the far half of the atoms, so shallow, hydrogen-like levels are missing, and such a donor or acceptor shows as charged across the gap. Nor is one in which the host breaks down at an extreme charge, by joining its anions with more holes than the parts bring or by further atoms leaving their sites, though most that have a milder charge's shape do count, as do most pairs with v_O at +2. Such states weren't searched in full. A state's energy is its cell's less the perfect cell's, with its electrons exchanged at the valence band's top and no reservoir for its atoms. Its nearest atoms are in Å from its middle. An atom's moment is the spin in its share of the cell, which can be a neighbour's dangling bond's. A small v is a vacancy.", "band_gap_eV": {"HSE06": 3.65, "r2SCAN": 2.53}, "stable_charges_in_HSE06": [1], "charge_transition_levels": [], "states": [{"method": "HSE06", "charge": 1, "stable_for_fermi_levels_eV": [0.0, 3.65], "net_spin_μB": 0, "structure": "One H lies between the sites, with 1 O at 0.97 Å.", "energy_eV": {"HSE06": -19.156}, "of_which_Kumagai_Oba_correction_eV": 0.039, "nearest_atoms": ["H 0.00 0.00 0.00", "O 0.00 -0.96 -0.14", "O 1.92 0.65 0.61", "O -1.92 0.65 0.60", "Ti 2.04 -1.27 0.21", "Ti -2.04 -1.27 0.20", "O 0.00 2.46 -0.23", "Ti 0.00 -1.26 -2.30"], "next_state_found": {"method": "HSE06", "higher_by_eV": {"HSE06": 0.49}, "net_spin_μB": 0, "structure": "One H lies between the sites, with 1 O at 0.97 Å."}}, {"method": "HSE06", "charge": 0, "stable_for_fermi_levels_eV": null, "net_spin_μB": 1, "structure": "One H lies between the sites, with 1 O at 0.97 Å. Its largest moments, in μB, are 0.69 on Ti.", "energy_eV": {"HSE06": -15.288}, "of_which_Kumagai_Oba_correction_eV": 0}, {"method": "HSE06", "charge": -1, "stable_for_fermi_levels_eV": null, "net_spin_μB": 0, "structure": "One H lies between the sites, with 2 Ti at 1.78 Å and 4 O at 2.06 to 2.07 Å.", "energy_eV": {"HSE06": -10.278}, "of_which_Kumagai_Oba_correction_eV": 0.002}], "search": {"charges_tried": [-1, 0, 1], "r2SCAN_relaxations_in_the_small_cell": 166, "r2SCAN_relaxations_in_the_main_cell": 7, "HSE06_relaxations": 7}, "host_crystal": {"lattice": "relaxed in r²SCAN", "primitive_cell_Å": ["-3.7778 0.0000 0.0000", "0.0000 -3.7778 0.0000", "1.8889 1.8889 4.7916"], "atoms_Å": ["Ti 0.0000 -0.9445 1.1979", "Ti -1.8889 -0.9445 3.5937", "O 0.0000 -2.8334 0.7885", "O -1.8889 0.9445 4.0031", "O 0.0000 -0.9445 3.1843", "O -1.8889 -0.9445 1.6073"], "static_permittivity_in_r2SCAN_xx_yy_zz": [57.0, 57.0, 27.0], "supercells": {"small": {"atoms": 72, "nearest_image_Å": 9.6}, "main": {"atoms": 162, "nearest_image_Å": 12.8, "matrix": [[2, -1, 2], [1, -2, -2], [4, 1, 1]], "k_point": [0.23, -0.23, -0.208]}, "large": {"atoms": 324, "nearest_image_Å": 16.5}}}, "notes_on_the_results": {"notes_with_values_in_HSE06_unless_they_name_another_method": ["In HSE06 the host traps a hole by itself, 0.51 eV from the band's edge, so a further one that a defect holds no more than 0.05 eV deeper isn't counted."]}, "run_times": ["search of many r²SCAN relaxations, four at a time, in the small cell, 3 runs (73 atoms): 643 to 1,376 s each on 16 vCPUs (AMD EPYC).", "r²SCAN relaxation, in the main cell, 8 runs: 55 to 472 s each on 8 vCPUs (AMD EPYC).", "HSE06 band edges, in the primitive cell (6 atoms): 9 s on 32 vCPUs (AMD EPYC).", "r²SCAN band edges, in the primitive cell, 2 runs (6 atoms): 6 to 23 s each on 32 vCPUs (AMD EPYC).", "HSE06 relaxation, in the main cell, 8 runs: 6 to 37 s each on one H100.", "r²SCAN relaxation, in the large cell, 2 runs: 5 to 8 s each on one H100."]}